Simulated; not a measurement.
{"formula": "Sc2PoS2", "space_group": "Immm", "property": "Bader charges", "method": {"name": "r²SCAN+rVV10, with Bader's analysis of the density", "program": "our DFT code", "known_error": "In our tests on over 100 crystals, our DFT code's and VASP's mean charges of an element differed by 0.01 e in the median, and by about 0.3 e at most, in perchlorates, where our DFT code's match a calculation with all the electrons."}, "notes": ["A Bader charge is not an oxidation state: in a salt it's usually smaller, and in an alloy it also counts how the atoms share the space.", "Our own script averages the atoms' charges, and gives any maximum of the density on a bond between two like atoms of a non-metal or metalloid to those atoms.", "The values leave out spin–orbit coupling.", "The remaining notes are on the crystal's structure and ground state.", "Nearly all the compounds of Po from which the hull is built are copies of like elements' compounds, so a missing competing phase is likelier than usual.", "The ground state's two gaps alone don't show whether spin–orbit coupling has inverted the bands.", "Without spin–orbit coupling, the gap in r²SCAN+rVV10 of a compound of Pb, Bi or Po can be far wider than the real one, as it is in PbTe and Bi₂Te₃.", "With spin–orbit coupling a gap in r²SCAN+rVV10 is usually too narrow, unless the bands are inverted, so it needn't be nearer the real one than the gap without."], "structure": {"cell": {"a": 3.941, "b": 5.076, "c": 12.798}, "sites": [["Sc", "4i", 0, 0, 0.1737], ["Po", "2b", 0, 0.5, 0.5], ["S", "4j", 0.5, 0, 0.3029]], "relaxed_in": "r²SCAN+rVV10", "starting_structure": "a guess, made by putting other elements into another crystal's structure, with its cell estimated from like compounds, by learned potentials and a fit to DFT's volumes"}, "values": {"mean_charges_e": {"Sc": 1.8, "Po": -1.02, "S": -1.28}, "mean_basin_volumes_Å3": {"Sc": 10.8, "Po": 47.9, "S": 29.3}}, "ground_state": {"method": "r²SCAN+rVV10", "program": "our DFT code", "energy_above_hull_meV_per_atom": 36, "magnetic_order": "none"}, "run_times": {"this_property": ["Our DFT code, r²SCAN+rVV10 single point with Bader charges (5 atoms, 320 k-points): 26 s on 4 vCPUs (Intel Xeon)."]}}